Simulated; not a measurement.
{"property": "cleavage", "host": "CoAl", "host_structure": "B2", "plane": "(1 1 1)", "series": ["The cleavage of B2 CoAl", "The cleavage of B2 crystals on (1 1 1)"], "definition": "The work of separation is the energy to part the crystal at a cut, per unit area, and so is the sum of the two new faces' energies. The rigid one moves the two sides apart with no atom relaxed, and the traction is its slope with the opening. The cut is the one with the lowest relaxed work that was found in the plane's own cell, and the lowest work also counts any wider cell that was searched. Griffith's toughness is the stress intensity at which a sharp mode-I crack on this plane releases the lowest work, by anisotropic elasticity in plane strain. It is given as a range over the directions of the crack's front. It leaves out lattice trapping and plastic flow, so a ductile metal's real toughness is far higher. The z axis is the plane's normal, so a slab's upper face is (1 1 1).", "method": "r²SCAN in VASP 6.6.1 (a patched build), on 20 atoms that are 16.3 Å thick, in a cell of 3.99 × 3.99 Å at 60°, with about 12.5 Å of vacuum once they're apart. The learned potential PET-MAD ranked 2 cuts of the plane's own cell, and searched the lowest for other forms, in 60 relaxations from shakes and bursts of heat. It searched 1 doubled cell likewise, for reconstructions and stepped cuts, in 346 more. r²SCAN then relaxed the starts that are listed, and every value and structure here is DFT's. No atom was added or removed, and a reconstruction of a longer period would be missed. Proposed forms in which a layer peels off were left out, since in a metastable crystal they begin another phase. So were clean faces on which the search's heat or hard shakes had put an atom on another element's site, or sunk one metal below another, which takes diffusion. The slab's middle, with 6 of its atoms, was held as in the crystal. The rest was relaxed on 64 k-points, and the energy is on 144 k-points, with Methfessel–Paxton smearing of 0.2 eV and, where its faces differ, a dipole correction. A relaxation had that only if the slab has a gap and its two vacuum levels differ by over 1 eV. The closed cell has the same points in the plane, and its cut was opened by lengthening its third vector, with fewer points along that as it opens, which can move the curve's tail by up to 3% of the work. All values are from plane waves to 600 eV and the PAW datasets Co_sv_GW and Al. Stresses were corrected for the basis's Pulay stress. The clean cells were run without spin. PBEsol, RPBE and r²SCAN+rVV10 repeated the key energies, and the traction at r²SCAN's peak, as single points on its structures, strained to their own lattices, but for r²SCAN+rVV10, which is on r²SCAN's. The other functionals had the starting moments of r²SCAN's magnetic states, and tried no others. Bader's charges are from critic2. Neighbours are listed out to 2.98 Å, or to 1.22 times the nearest one's distance if that is more, and gaps are those on the k-mesh. There is no spin–orbit coupling, zero-point motion or temperature.", "known_errors": "The main method missed its check against published measurements, most of them taken from abstracts or at second hand: Griffith's toughness was off by 64% (1.3 MPa√m) at the median of 12 measured planes of metallic crystals, and too low in 9, as plastic flow adds to the real one, and the order was right in 60% of the pairs whose measurements differ by over 30%. The plane of lowest toughness was one that is seen to cleave most readily in 36 of 47 crystals. In a sample of planes, a finer k-mesh or a thicker slab moved the work by under 1%, but by 3% where a face reconstructs deeply. Single points in a second code, our DFT code, on the same structures gave most works within 2%, and all within about 4%. With dispersion a slab still attracts its images: twice the vacuum raised such functionals' works by up to 0.013 J/m², which is 3% of a layered crystal's. A harder search of the wider cells was then added wherever a wider form competes, except in metallic elements, but such a plane may have a still lower one. The traction is that of the cut of the lowest rigid work, and on the learned potential another cut's peak is over 10% lower in 4% of planes.", "doubts": ["Some of these results are doubtful; see the notes after them."], "rigid_work_of_separation_J_per_m2": {"r2SCAN": 6.37, "PBEsol": 6.24, "RPBE": 5.17, "r2SCAN+rVV10": 6.9}, "relaxed_work_of_separation_J_per_m2": {"r2SCAN": 6.12, "PBEsol": 5.99, "RPBE": 4.96, "r2SCAN+rVV10": 6.64}, "relaxed_work_of_separation_in_a_wider_cell_J_per_m2": {"r2SCAN": 5.93, "PBEsol": 5.78, "RPBE": 4.77, "r2SCAN+rVV10": 6.46}, "agreement_on_the_lowest_work": "The methods span 1.69 J/m², or 29% of their mean size.", "peak_traction_GPa": {"r2SCAN": 39.5, "PBEsol": 36.4, "RPBE": 31.5, "r2SCAN+rVV10": 40.7}, "agreement_on_the_traction": "The methods span 9.2 GPa, or 25% of their mean size.", "opening_at_the_peak_r2SCAN_ang": 0.6, "Griffith_toughness_r2SCAN_MPa_sqrt_m": [1.47, 1.48], "stiffness_along_the_normal_r2SCAN_GPa": 420, "cut": {"bonds_broken_in_the_cell": "6 Co–Al of 2.44 Å, 3 Co–Co of 2.82 Å, 3 Al–Al of 2.82 Å", "outermost_atoms": "1 Al on the upper face and 1 Co on the lower", "gap_between_its_atomic_planes_ang": 0.81, "bonds_broken_per_nm2": 87.1, "rigid_work_per_broken_bond_r2SCAN_eV": 0.46}, "perfect_crystal_r2SCAN": {"space_group": "Pm-3m (221)", "conventional_cell_to_which_the_indices_refer": {"a_ang": 2.82}, "atoms": [{"element": "Co", "neighbours_ang": "8 Al at 2.442, 6 Co at 2.820", "bader_charge_e": -2.05}, {"element": "Al", "neighbours_ang": "8 Co at 2.442, 6 Al at 2.820", "bader_charge_e": 2.05}]}, "rigid_opening_r2SCAN": {"columns": ["opening_ang", "energy_J_per_m2", "traction_GPa"], "rows": ["0 | 0.0 | -0.01", "0.15 | 0.169 | 21.1", "0.3 | 0.58 | 32.3", "0.45 | 1.115 | 38.0", "0.6 | 1.7 | 39.5", "0.8 | 2.475 | 37.8", "1.05 | 3.355 | 32.8", "1.4 | 4.349 | 24.3", "1.9 | 5.303 | 14.4", "2.6 | 5.943 | 5.86", "3.6 | 6.254 | 1.75", "apart | 6.367 | –"]}, "starts_on_the_coarser_mesh_r2SCAN": [{"start": "the rigid cut", "work_J_per_m2": 6.12, "ended": "as the one given"}, {"start": "a shake of the best", "work_J_per_m2": 6.12}, {"start": "the potential's lowest", "cells": 2, "cut": "another, which is stepped", "work_J_per_m2": 5.93, "ended": "as the one given"}], "relaxed_slab_r2SCAN": {"work_function_eV": {"upper_face": 4.71, "lower_face": 4.41}, "outermost_atoms_of_the_upper_face": [{"element": "Al", "depth_ang": 0.0, "moved_outwards_ang": 0.0, "moved_sideways_ang": 0.0, "neighbours_ang": "4 Co at 2.469, 3 Al at 2.760", "bader_charge_e": 1.29}, {"element": "Co", "depth_ang": 0.88, "moved_outwards_ang": -0.07, "moved_sideways_ang": 0.0, "neighbours_ang": "1 Al at 2.356, 3 Al at 2.389, 3 Al at 2.466, 3 Co at 2.798", "bader_charge_e": -2.53}, {"element": "Al", "depth_ang": 1.52, "moved_outwards_ang": 0.1, "moved_sideways_ang": 0.0, "neighbours_ang": "3 Co at 2.389, 3 Co at 2.492, 1 Co at 2.553, 3 Al at 2.760, 3 Al at 2.872", "bader_charge_e": 1.88}, {"element": "Co", "depth_ang": 2.48, "moved_outwards_ang": -0.04, "moved_sideways_ang": 0.0, "neighbours_ang": "1 Al at 2.396, 3 Al at 2.426, 1 Al at 2.475, 3 Al at 2.492, 6 Co at 2.801", "bader_charge_e": -1.83}], "outermost_atoms_of_the_lower_face": [{"element": "Co", "depth_ang": 0.0, "moved_outwards_ang": -0.16, "moved_sideways_ang": 0.0, "neighbours_ang": "1 Al at 2.290, 3 Al at 2.389, 3 Co at 2.726", "bader_charge_e": -1.25}, {"element": "Al", "depth_ang": 0.64, "moved_outwards_ang": 0.02, "moved_sideways_ang": 0.0, "neighbours_ang": "3 Co at 2.389, 3 Co at 2.445, 1 Co at 2.484, 3 Al at 2.834", "bader_charge_e": 1.68}, {"element": "Co", "depth_ang": 1.46, "moved_outwards_ang": 0.01, "moved_sideways_ang": 0.0, "neighbours_ang": "1 Al at 2.428, 6 Al at 2.446, 3 Co at 2.726, 3 Co at 2.840", "bader_charge_e": -1.54}, {"element": "Al", "depth_ang": 2.29, "moved_outwards_ang": -0.01, "moved_sideways_ang": 0.0, "neighbours_ang": "1 Co at 2.290, 7 Co at 2.448, 3 Al at 2.802, 3 Al at 2.834", "bader_charge_e": 2.06}], "structure": {"cell_ang": [[3.988, 0.0, 0.0], [1.994, 3.453, 0.0], [0.0, 0.0, 28.0]], "atoms_ang": ["Co 1.994 1.151 6.409", "Al 0.000 0.000 7.046", "Co 3.988 2.302 7.867", "Al 1.994 1.151 8.699", "Co 5.982 3.453 9.530", "Al 3.988 2.302 10.295", "Co 7.976 4.605 11.148", "Al 5.982 3.453 11.948", "Co 9.969 5.756 12.762", "Al 7.976 4.605 13.576", "Co 11.963 6.907 14.390", "Al 9.969 5.756 15.204", "Co 13.957 8.058 16.018", "Al 11.963 6.907 16.842", "Co 15.951 9.209 17.638", "Al 13.957 8.058 18.473", "Co 17.945 10.360 19.238", "Al 15.951 9.209 20.191", "Co 19.939 11.512 20.829", "Al 17.945 10.360 21.714"]}}, "slab_in_the_wider_cell_r2SCAN": {"cell": "3.99 × 6.91 Å", "sort": "a stepped cut, which shares the atoms otherwise between the sides", "work_function_eV": 4.61, "outermost_atoms_of_either_face": [{"element": "Co", "depth_ang": 0.0, "neighbours_ang": "1 Al at 2.262, 3 Al at 2.406, 2 Co at 2.669, 1 Co at 2.710", "bader_charge_e": -1.32}, {"element": "Al", "depth_ang": 0.52, "neighbours_ang": "2 Co at 2.408, 2 Co at 2.435, 1 Co at 2.504, 1 Co at 2.551, 1 Al at 2.742, 2 Al at 2.923", "bader_charge_e": 1.54}, {"element": "Al", "depth_ang": 0.57, "neighbours_ang": "1 Co at 2.401, 1 Co at 2.451, 1 Co at 2.469, 2 Co at 2.484, 2 Al at 2.754, 1 Al at 2.890", "bader_charge_e": 1.46}, {"element": "Co", "depth_ang": 1.39, "neighbours_ang": "1 Al at 2.421, 3 Al at 2.441, 2 Al at 2.484, 1 Al at 2.504, 2 Co at 2.669, 1 Co at 2.839, 2 Co at 2.850", "bader_charge_e": -1.68}, {"element": "Co", "depth_ang": 1.45, "neighbours_ang": "1 Al at 2.383, 3 Al at 2.417, 2 Al at 2.435, 1 Al at 2.451, 1 Co at 2.710, 3 Co at 2.799", "bader_charge_e": -2.28}], "structure": {"cell_ang": [[3.988, 0.0, 0.0], [0.0, 6.907, 0.0], [0.0, 0.0, 28.8]], "atoms_ang": ["Co -1.994 1.172 6.477", "Co -1.994 5.790 7.928", "Al 0.000 -0.074 6.999", "Al 1.994 3.505 7.043", "Co -3.988 2.274 7.868", "Co -3.988 6.894 9.549", "Al -1.994 1.165 8.740", "Al 0.000 4.602 8.593", "Co -5.982 3.477 9.511", "Co -5.982 8.067 11.159", "Al -3.988 2.310 10.289", "Al -1.994 5.758 10.311", "Co -7.975 4.603 11.137", "Co -7.975 9.209 12.761", "Al -5.982 3.457 11.937", "Al -3.988 6.907 11.945", "Co -9.969 5.756 12.761", "Co -9.969 10.360 14.389", "Al -7.975 4.604 13.575", "Al -5.982 8.058 13.575", "Co -11.963 6.907 14.389", "Co -11.963 11.511 16.017", "Al -9.969 5.756 15.203", "Al -7.975 9.209 15.203", "Co -13.957 8.058 16.017", "Co -13.957 12.664 17.641", "Al -11.963 6.903 16.842", "Al -9.969 10.360 16.834", "Co -15.951 9.200 17.620", "Co -15.951 13.790 19.268", "Al -13.957 8.050 18.490", "Al -11.963 11.509 18.468", "Co -17.945 10.373 19.230", "Co -17.945 14.992 20.911", "Al -15.951 9.195 20.039", "Al -13.957 12.665 20.186", "Co -19.939 11.477 20.851", "Co -19.939 16.095 22.302", "Al -17.945 10.434 21.780", "Al -15.951 13.762 21.736"]}}, "notes_on_the_results": {"doubts": ["So no moments are included. "]}, "run_times": ["r²SCAN relaxation of the crystal, in VASP (2 atoms): 185 s on 16 vCPUs (Intel Xeon).", "a search of cuts and their faces on the learned potential PET-MAD (20 atoms): 113 s on 16 vCPUs (Intel Xeon).", "r²SCAN relaxation of a slab, in VASP (20 atoms): 1,024 s on 16 vCPUs (AMD EPYC).", "r²SCAN relaxation of a slab, from a shake, in VASP (20 atoms): 3,641 s on 16 vCPUs (Intel Xeon).", "r²SCAN single point of the closed cell, in VASP (20 atoms): 632 s on 16 vCPUs (AMD EPYC).", "r²SCAN single point of a slab, in VASP, 2 runs (20 atoms): 669 to 726 s each on 16 vCPUs (AMD EPYC).", "r²SCAN single point of a partly opened cut, in VASP, 10 runs (20 atoms): 530 to 1,179 s each on 16 vCPUs (AMD EPYC, Intel Xeon).", "PBEsol relaxation of the crystal, in VASP (2 atoms): 27 s on 16 vCPUs (Intel Xeon).", "PBEsol single point of the closed cell, in VASP (20 atoms): 281 s on 16 vCPUs (AMD EPYC).", "PBEsol single point of a slab, in VASP, 2 runs (20 atoms): 364 to 405 s each on 16 vCPUs (AMD EPYC).", "PBEsol single point of a partly opened cut, in VASP (20 atoms): 439 s on 16 vCPUs (AMD EPYC).", "RPBE relaxation of the crystal, in VASP (2 atoms): 32 s on 16 vCPUs (Intel Xeon).", "RPBE single point of the closed cell, in VASP (20 atoms): 257 s on 16 vCPUs (Intel Xeon).", "RPBE single point of a slab, in VASP, 2 runs (20 atoms): 407 to 474 s each on 16 vCPUs (AMD EPYC).", "RPBE single point of a partly opened cut, in VASP (20 atoms): 261 s on 16 vCPUs (AMD EPYC).", "r²SCAN+rVV10 single point of the closed cell, in VASP (20 atoms): 820 s on 16 vCPUs (AMD EPYC).", "r²SCAN+rVV10 single point of a slab, in VASP, 2 runs (20 atoms): 930 to 1,044 s each on 16 vCPUs (AMD EPYC, Intel Xeon).", "r²SCAN+rVV10 single point of a partly opened cut, in VASP (20 atoms): 1,178 s on 16 vCPUs (AMD EPYC).", "a search of faces in a wider cell on the learned potential PET-MAD, 2 runs (40 atoms): 316 to 653 s each on 16 vCPUs (AMD EPYC, Intel Xeon).", "r²SCAN relaxation of a slab, in VASP, 2 runs (40 atoms): 1,640 to 3,522 s each on 32 vCPUs (AMD EPYC).", "r²SCAN single point of a slab, in VASP, 2 runs (40 atoms): 2,685 to 3,969 s each on 32 vCPUs (AMD EPYC).", "PBEsol single point of a slab, in VASP, 2 runs (40 atoms): 1,671 to 2,186 s each on 32 vCPUs (AMD EPYC, Intel Xeon).", "RPBE single point of a slab, in VASP, 2 runs (40 atoms): 1,798 to 2,079 s each on 32 vCPUs (AMD EPYC).", "r²SCAN+rVV10 single point of a slab, in VASP, 2 runs (40 atoms): 3,184 to 3,319 s each on 32 vCPUs (AMD EPYC, Intel Xeon).", "r²SCAN phonons and stiffness of the unstrained crystal, in VASP (32 atoms): 1,684 s on 32 vCPUs (AMD EPYC)."]}